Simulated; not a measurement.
{"material": "amorphous SiO₂/largely crystalline HfO₂ with an oxide layer of 50% Dy and 50% Ga", "family": "dipole layers between amorphous silica and largely crystalline hafnia", "design": {"dopant": "Ga", "codopant": "Dy", "share": 50}, "added_cations_1e14_per_cm2": {"Dy": 3.63, "Ga": 3.63}, "method": "Learned potentials made this structure. NEP89 quenched the two films, and PET-MAD relaxed them, and then, with every mass set to 25 u, melted the middle of the stack at 5000 K, held it at 3200 K for 4.5 ps, cooled it to 1400 K in 9 ps and then to 100 K, and relaxed it. r²SCAN in our DFT code at 500 eV (PAW, Γ point, dipole correction) then relaxed it for up to 12 steps, towards 0.12 eV/Å. Atoms tagged 0 stayed where the potentials put them, and those tagged 2 moved as one body. The undoped stacks' and crystalline oxides' values were calculated beforehand in our DFT code, with the same PAW files. A threshold shift is the vacuum step of a blank, which is the same stack with a layer of HfO₂, less this stack's. The learned potential is poor for open 4f shells, so it melted Y in place of Dy, and only the DFT relaxation tells the two apart. There Dy is trivalent, with its 4f electrons held in the core, so their levels are left out of the gap.", "check_against_measurements": "This method missed its check: for six elements, differences between mean shifts were 0.32 V off, where 0.25 was allowed and predicting no change gives 0.44. That supports a large change's direction, and not its size. The other quantities are unchecked. Measured with Dy alone, in other stacks: about −0.25 V from a 1 nm cap, of which an unknown share reached the interface (Van Elshocht et al., Journal of Vacuum Science and Technology B 27, 209, 2009). No measured shift was compared for Ga.", "limits": "There is no silicon channel, gate metal or fixed charge, and the layer was put at the interface by hand. The potentials have no explicit long-range electrostatics. PET-MAD's energies favour large dipoles more than r²SCAN's do, so it probably exaggerates differences between layers. The slab's free faces can set its gap. The melt's height is fixed by an assumed volume for each oxide, which the added thickness mostly repeats.", "note": "This is one small glass. Its step scatters from glass to glass by 0.6 to 1.2 V, depending on the layer, so only the mean of many is a prediction. A state's shares are as our DFT code divides it among the atoms, and another division would give other shares.", "caution": "Some of these results are doubtful; see the notes after them.", "zero_of_the_shifts": "The blank only adds HfO₂ to HfO₂, which should shift nothing, yet its vacuum step lies 0.26 ± 0.05 V from that of the stack with no layer, for an unknown cause. So the zero of these shifts is unsure by about that much, and those from the blank were mostly more negative than the measured ones. This layer's mean shift is negative from the blank and positive from the stack with no layer, so the calculation doesn't show which way it moves a threshold.", "threshold_shift_of_all_cells_V": {"mean": -0.204, "standard_error": 0.069, "cells": 127, "mean_from_the_stack_with_no_layer": 0.061}, "r2SCAN": {"vacuum_step_hafnia_less_silica_eV": -1.818, "slab_gap_eV": 3.634, "highest_filled_state_shares": {"O": 0.94, "Si": 0.03, "Hf": 0.0, "Dy": 0.02, "Ga": 0.0}, "lowest_empty_state_shares": {"O": 0.46, "Si": 0.0, "Hf": 0.54, "Dy": 0.0, "Ga": 0.0}, "threshold_shift_V": 0.842, "largest_force_left_eV_per_angstrom": 0.074, "dopants": {"Dy": {"effective_coordination_number": 5.01, "oxygen_bond_angstrom": 2.265, "share_of_its_oxygens_on_Si": 0.58, "share_of_its_oxygens_on_Hf": 0.58}, "Ga": {"effective_coordination_number": 3.83, "oxygen_bond_angstrom": 1.845, "share_of_its_oxygens_on_Si": 0.4, "share_of_its_oxygens_on_Hf": 0.53}}, "Si_O_Si_bridges": 40, "oxygens_on_one_Si": 16, "O_O_bonds": 0}, "structure_from_the_learned_potentials": {"cell_angstrom": [10.5, 10.5, 29.0], "elements": "O O O O O O Si O Si Si Si O O O O O Si Si Si O O O O O O Si Si Si O O O Si O O O O Si O O O O Si O O O O Si Si O O Si Si O O Si O O O O O Si Si Si Si O O O Si O O O Si O O Hf O O Hf O Hf O O O Hf O Hf O O O O Hf O Hf Hf Hf Hf O O O O O O Hf O O O Hf O Hf O O O O Hf O O Hf Hf O O O Hf O O Hf O Hf O O O Hf Hf O O O Hf Hf O O O O Hf O O O Dy Dy O Ga O O Ga O Ga O Dy Ga O O O Dy O O O", "tags": "10111001101101000101001001100010000101111001000010001111001111100101010121112212222122111221211121121122211112112222121221122112211122122111222111111111111111111111", "positions_angstrom": [[8.201, 2.647, 9.999], [5.072, 6.774, 6.579], [4.019, 0.215, 13.037], [7.364, 6.896, 12.692], [9.073, 8.777, 11.211], [7.881, 7.636, 6.242], [1.552, 8.604, 6.585], [6.294, 8.618, 10.847], [3.169, 6.044, 9.729], [4.148, 9.952, 6.417], [7.594, 9.5, 11.115], [4.216, 7.338, 9.838], [2.979, 3.093, 6.486], [4.36, 2.644, 11.809], [3.766, 5.393, 8.309], [9.77, 1.144, 8.674], [4.413, 2.364, 6.718], [4.15, 10.263, 16.424], [8.202, 1.289, 9.078], [3.452, 5.008, 10.92], [1.189, 4.68, 8.068], [5.832, 3.13, 6.41], [3.821, 1.324, 16.115], [2.469, 7.542, 7.449], [9.342, 5.638, 5.521], [8.655, 10.396, 13.57], [3.587, 1.203, 11.876], [9.357, 4.074, 5.968], [6.7, 7.83, 8.434], [0.802, 9.751, 7.448], [1.54, 6.4, 9.752], [0.252, 5.694, 8.929], [4.373, 0.968, 5.87], [9.897, 6.681, 7.929], [2.63, 5.498, 5.986], [6.436, 6.05, 10.387], [3.447, 0.871, 8.871], [5.721, 10.428, 16.913], [0.609, 9.954, 10.097], [5.476, 4.871, 12.603], [1.151, 8.777, 12.431], [7.42, 2.819, 6.69], [1.883, 1.278, 8.688], [2.954, 4.148, 13.39], [0.444, 3.66, 5.88], [4.423, 2.023, 8.306], [1.805, 4.212, 6.611], [0.62, 0.262, 8.687], [7.414, 10.266, 12.546], [3.784, 10.035, 8.01], [9.432, 7.019, 6.389], [6.34, 7.835, 6.856], [1.966, 1.325, 12.155], [9.749, 4.91, 9.956], [5.852, 7.462, 9.816], [4.445, 5.119, 20.095], [8.34, 2.939, 5.282], [7.462, 1.465, 7.623], [5.001, 7.445, 17.391], [3.782, 0.555, 10.4], [4.01, 4.188, 12.2], [9.022, 3.76, 10.868], [9.965, 5.164, 15.947], [3.541, 6.37, 7.034], [8.438, 3.956, 7.366], [7.616, 0.061, 9.89], [2.795, 9.296, 5.712], [6.767, 5.623, 11.913], [5.598, 9.187, 6.292], [9.999, 0.228, 12.585], [0.24, 7.899, 5.845], [0.055, 9.44, 11.516], [7.79, 3.136, 21.7], [1.185, 8.645, 15.55], [8.991, 6.607, 18.959], [9.215, 8.339, 20.082], [7.789, 10.137, 21.701], [3.951, 1.382, 22.197], [6.829, 7.617, 15.785], [1.286, 6.631, 23.292], [7.834, 1.384, 23.657], [10.318, 6.633, 21.899], [10.317, 3.133, 21.901], [0.378, 2.91, 19.691], [2.581, 4.882, 23.669], [1.286, 3.131, 23.293], [5.796, 9.006, 19.419], [9.959, 2.879, 17.892], [6.57, 2.114, 18.941], [7.833, 4.883, 23.656], [6.54, 3.13, 23.287], [8.943, 8.304, 17.442], [9.203, 4.882, 22.185], [7.965, 3.54, 18.35], [1.675, 7.105, 19.785], [2.764, 10.32, 19.507], [0.14, 1.381, 23.713], [6.994, 6.889, 18.723], [1.509, 4.567, 19.659], [5.394, 1.38, 23.718], [7.675, 2.471, 16.572], [3.524, 8.287, 20.135], [1.286, 10.13, 23.293], [0.139, 4.882, 23.715], [2.54, 6.635, 21.711], [3.92, 5.741, 15.652], [6.848, 8.702, 17.545], [9.613, 6.609, 15.151], [9.712, 1.858, 16.08], [10.316, 10.131, 21.902], [7.786, 10.253, 18.633], [1.488, 1.342, 19.329], [5.064, 10.131, 21.906], [6.54, 6.63, 23.286], [2.581, 1.385, 23.67], [5.393, 8.38, 23.718], [9.786, 10.077, 18.988], [9.204, 1.382, 22.185], [4.364, 0.978, 20.017], [2.538, 3.136, 21.71], [7.791, 6.635, 21.7], [4.99, 7.007, 19.356], [9.404, 1.356, 20.076], [2.581, 8.384, 23.667], [3.953, 8.381, 22.196], [3.246, 9.71, 17.684], [5.412, 2.369, 17.095], [5.393, 4.881, 23.718], [7.832, 8.383, 23.655], [8.857, 9.052, 14.459], [6.386, 0.304, 19.975], [5.804, 5.76, 16.233], [0.139, 8.38, 23.715], [5.064, 3.131, 21.906], [0.377, 6.748, 18.418], [6.54, 10.13, 23.287], [9.204, 8.381, 22.185], [8.504, 1.242, 14.445], [3.683, 3.385, 17.636], [10.048, 3.116, 11.916], [5.065, 6.63, 21.904], [3.951, 4.881, 22.197], [2.538, 10.137, 21.711], [6.249, 4.425, 17.71], [0.807, 1.71, 14.708], [2.176, 10.015, 13.918], [2.862, 3.79, 15.454], [9.479, 3.821, 15.127], [7.914, 7.032, 14.404], [3.032, 6.425, 18.474], [8.927, 5.249, 17.272], [3.182, 4.505, 18.926], [5.391, 3.406, 15.398], [9.96, 8.401, 15.889], [9.074, 4.678, 19.882], [7.316, 3.315, 14.325], [0.484, 1.998, 12.904], [1.123, 9.058, 19.455], [1.084, 5.074, 16.114], [7.164, 5.323, 14.842], [2.789, 7.446, 16.438], [7.879, 4.397, 11.902], [10.094, 0.193, 17.087], [3.78, 9.171, 15.298]]}, "structure_after_r2SCAN": {"cell_angstrom": [10.5, 10.5, 29.0], "elements": "O O O O O O Si O Si Si Si O O O O O Si Si Si O O O O O O Si Si Si O O O Si O O O O Si O O O O Si O O O O Si Si O O Si Si O O Si O O O O O Si Si Si Si O O O Si O O O Si O O Hf O O Hf O Hf O O O Hf O Hf O O O O Hf O Hf Hf Hf Hf O O O O O O Hf O O O Hf O Hf O O O O Hf O O Hf Hf O O O Hf O O Hf O Hf O O O Hf Hf O O O Hf Hf O O O O Hf O O O Dy Dy O Ga O O Ga O Ga O Dy Ga O O O Dy O O O", "tags": "10111001101101000101001001100010000101111001000010001111001111100101010121112212222122111221211121121122211112112222121221122112211122122111222111111111111111111111", "positions_angstrom": [[8.179, 2.641, 9.997], [5.072, 6.774, 6.579], [4.085, 0.249, 13.026], [7.383, 6.9, 12.623], [9.08, 8.78, 11.206], [7.881, 7.636, 6.242], [1.552, 8.604, 6.585], [6.3, 8.604, 10.845], [3.17, 6.055, 9.721], [4.148, 9.952, 6.417], [7.601, 9.494, 11.086], [4.219, 7.345, 9.829], [2.979, 3.093, 6.486], [4.42, 2.644, 11.732], [3.766, 5.393, 8.309], [9.77, 1.144, 8.674], [4.413, 2.364, 6.718], [4.117, 10.33, 16.324], [8.202, 1.289, 9.078], [3.464, 5.007, 10.893], [1.189, 4.68, 8.068], [5.832, 3.13, 6.41], [3.768, 1.388, 16.017], [2.469, 7.542, 7.449], [9.342, 5.638, 5.521], [8.663, 10.451, 13.507], [3.644, 1.21, 11.852], [9.357, 4.074, 5.968], [6.7, 7.83, 8.434], [0.802, 9.751, 7.448], [1.538, 6.399, 9.749], [0.252, 5.694, 8.929], [4.373, 0.968, 5.87], [9.897, 6.681, 7.929], [2.63, 5.498, 5.986], [6.432, 6.029, 10.347], [3.447, 0.871, 8.871], [5.676, 10.496, 16.833], [0.614, 9.946, 10.084], [5.496, 4.863, 12.569], [1.174, 8.778, 12.397], [7.42, 2.819, 6.69], [1.883, 1.278, 8.688], [2.961, 4.087, 13.311], [0.444, 3.66, 5.88], [4.423, 2.023, 8.306], [1.805, 4.212, 6.611], [0.62, 0.262, 8.687], [7.427, 10.316, 12.484], [3.784, 10.035, 8.01], [9.432, 7.019, 6.389], [6.34, 7.835, 6.856], [2.018, 1.331, 12.142], [9.73, 4.918, 9.931], [5.853, 7.456, 9.81], [4.379, 5.194, 19.981], [8.34, 2.939, 5.282], [7.462, 1.465, 7.623], [4.963, 7.484, 17.273], [3.798, 0.534, 10.388], [4.04, 4.171, 12.148], [9.024, 3.757, 10.837], [9.93, 5.218, 15.855], [3.541, 6.37, 7.034], [8.438, 3.956, 7.366], [7.621, 0.033, 9.847], [2.795, 9.296, 5.712], [6.785, 5.618, 11.872], [5.598, 9.187, 6.292], [10.037, 0.244, 12.56], [0.24, 7.899, 5.845], [0.062, 9.442, 11.504], [7.74, 3.226, 21.567], [1.174, 8.719, 15.46], [8.953, 6.679, 18.833], [9.173, 8.416, 19.96], [7.739, 10.227, 21.568], [3.901, 1.472, 22.064], [6.777, 7.668, 15.669], [1.236, 6.721, 23.16], [7.783, 1.474, 23.525], [10.268, 6.723, 21.766], [10.267, 3.223, 21.768], [0.337, 3.005, 19.577], [2.53, 4.972, 23.536], [1.236, 3.221, 23.16], [5.747, 9.059, 19.307], [9.926, 2.966, 17.79], [6.51, 2.169, 18.824], [7.783, 4.973, 23.523], [6.49, 3.22, 23.154], [8.904, 8.379, 17.334], [9.153, 4.972, 22.052], [7.911, 3.598, 18.249], [1.623, 7.192, 19.66], [2.702, 10.405, 19.377], [0.09, 1.472, 23.58], [6.963, 6.975, 18.612], [1.442, 4.684, 19.564], [5.344, 1.471, 23.586], [7.645, 2.551, 16.477], [3.473, 8.369, 20.005], [1.236, 10.22, 23.16], [0.089, 4.973, 23.582], [2.49, 6.725, 21.578], [3.855, 5.778, 15.534], [6.81, 8.754, 17.418], [9.609, 6.671, 15.074], [9.703, 1.947, 15.991], [10.266, 10.221, 21.769], [7.738, 10.314, 18.518], [1.452, 1.445, 19.209], [5.014, 10.221, 21.773], [6.49, 6.72, 23.153], [2.531, 1.475, 23.537], [5.343, 8.47, 23.585], [9.729, 10.153, 18.864], [9.153, 1.472, 22.052], [4.306, 1.052, 19.886], [2.488, 3.226, 21.577], [7.741, 6.725, 21.567], [4.952, 7.077, 19.233], [9.358, 1.453, 19.944], [2.531, 8.474, 23.534], [3.903, 8.471, 22.063], [3.206, 9.771, 17.573], [5.347, 2.445, 17.02], [5.343, 4.971, 23.585], [7.782, 8.473, 23.522], [8.832, 9.105, 14.394], [6.331, 0.353, 19.844], [5.744, 5.79, 16.103], [0.089, 8.47, 23.582], [5.014, 3.221, 21.773], [0.338, 6.849, 18.278], [6.49, 10.22, 23.154], [9.154, 8.471, 22.052], [8.515, 1.303, 14.367], [3.626, 3.457, 17.55], [10.089, 3.102, 11.825], [5.015, 6.72, 21.771], [3.901, 4.971, 22.064], [2.488, 10.228, 21.578], [6.205, 4.503, 17.622], [0.828, 1.822, 14.669], [2.186, 10.051, 13.846], [2.786, 3.812, 15.379], [9.434, 3.889, 15.019], [7.908, 7.077, 14.335], [2.986, 6.503, 18.361], [8.884, 5.311, 17.168], [3.108, 4.597, 18.812], [5.352, 3.494, 15.336], [9.955, 8.478, 15.806], [9.036, 4.763, 19.773], [7.276, 3.352, 14.254], [0.546, 2.056, 12.858], [1.068, 9.149, 19.333], [1.039, 5.092, 16.043], [7.152, 5.367, 14.765], [2.778, 7.505, 16.327], [7.897, 4.392, 11.885], [10.06, 0.26, 16.975], [3.779, 9.214, 15.214]]}, "notes_on_the_results": {"known_limit": "Where our DFT code holds a lanthanide's 4f shell in the core, it uses pslibrary's PAW files with an added f projector. That projector was set by agreement with VASP, so a repeat in VASP isn't wholly independent. "}, "run_times": ["melt and quench of 2 cells with the learned potential PET-MAD, 64 runs (164 atoms): 2,379 to 7,115 s each on 4 vCPUs (AMD EPYC, Intel Xeon).", "r²SCAN relaxation in our DFT code, 128 runs (164 atoms): 133 to 1,207 s each on 16 vCPUs (AMD EPYC, Intel Xeon).", "HSE06 single point in our DFT code, 4 runs (164 atoms): 446 to 975 s each on 16 vCPUs (AMD EPYC, Intel Xeon)."]}